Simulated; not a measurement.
{"formula": "Li2CuF4", "space_group": "P4_122", "property": "relaxed structure and formation energy", "method": {"name": "r²SCAN+U (U = 3 eV on Cu)", "program": "dft", "known_error": "On oxides, oxysalts and halides of mono- and divalent Cu in our tests, each left out of the fit of its elements' energies, it missed measured formation enthalpies by 0.02 eV per atom on average. Its competing phases and elements may have used any of our builds. Put on one zero, their energies agreed within 0.13 meV per atom in nine of ten, but about one magnetic run in fifty ended in another state."}, "notes": ["A learned potential took the relaxation's first steps, and DFT finished it. No distortion of lower symmetry was looked for, except any that an order of spins or orbitals brings, so the crystal may be unstable against one.", "The hull is built from a list of measured and predicted phases of these elements, in the same method. Most of those were relaxed by a learned potential and then loosely by DFT, which in a few left the potential's cell as it was.", "The energies of the metals with a U, and of O₂, F₂ and Cl₂, each have a shift that is fitted to measured formation enthalpies.", "A label such as Li1 counts that element's sites, in the structure's order.", "The formation energy is relative to bcc Li, Cu's fitted energy and F₂'s fitted energy.", "Its gap is called direct or indirect in the zone of the magnetic cell, which is twice as large as the crystal's primitive cell and folds its bands.", "In our tests on five chlorides and bromides, the gap in r²SCAN with a U was up to 1.5 eV too narrow. We have tested no fluoride, whose gap may be several eV too narrow.", "r²SCAN+U can choose the wrong magnetic order, or give one to a crystal that really has none."], "caution": "Some of these results are doubtful; see the notes after them.", "values": {"formation_energy_eV_per_atom": -2.62, "energy_above_hull_meV_per_atom": 3, "band_gap_eV": 3.24, "gap_is_direct": true, "least_direct_gap_eV": 3.24, "density_g_per_cm3": 3.55, "volume_Å3_per_atom": 10.24, "magnetic_order": "antiferromagnetic", "kind_of_order_is_decided_in_this_method": true, "net_moment_μB_per_formula_unit": 0.0, "dimensions_of_bonding": 3, "is_polar": false, "nearest_neighbours_Å": {"Li–F": 1.89, "Cu–F": 1.92}, "neighbours": {"Li1": "6 F (2 at 1.95, 2 at 1.99 and 2 at 2.13 Å) [LiF₆ octahedron, angles 85 to 96°]", "Li2": "4 F (2 at 1.89 and 2 at 1.90 Å) [LiF₄ tetrahedron]", "Cu": "6 F (2 at 1.92, 2 at 1.93 and 2 at 2.25 Å) [CuF₆ octahedron, uneven bonds, angles 86 to 97°]", "F1": "3 Li (1 at 1.90, 1 at 1.95 and 1 at 2.13 Å) and 1 Cu at 1.92 Å", "F2": "2 Li at 1.89 and 1.99 Å and 2 Cu at 1.93 and 2.25 Å"}, "shortest_distances_of_other_pairs_Å": {"Li–Cu": 2.85, "Li–Li": 2.91, "Cu–Cu": 3.06}, "lowest_mixture_of_other_formulas": [{"formula": "LiF", "space_group": "Fm-3m", "share_of_atoms": 0.571, "formation_energy_eV_per_atom": -3.182, "structure_is_from": "the Materials Project"}, {"formula": "CuF2", "space_group": "P2_1/c", "share_of_atoms": 0.429, "formation_energy_eV_per_atom": -1.878, "structure_is_from": "the Materials Project"}], "energy_above_that_mixture_meV_per_atom": 3}, "structure": {"cell": {"a": 5.705, "c": 8.812}, "sites": [["Li", "4a", 0, 0.235, 0], ["Li", "4c", 0.2543, 0.2543, 0.375], ["Cu", "4b", 0.5, 0.2361, 0], ["F", "8d", 0.0072, 0.2543, 0.7592], ["F", "8d", 0.2558, 0.4711, 0.0045]], "relaxed_in": "r²SCAN+U (U = 3 eV on Cu)", "before_relaxation": {"source": "a calculated one from the Alexandria database", "space_group": "P4_122", "cell": {"a": 5.781, "c": 9.158}, "sites": [["Li", "4a", 0, 0.2369, 0], ["Li", "4c", 0.2566, 0.2566, 0.375], ["Cu", "4b", 0.5, 0.2361, 0], ["F", "8d", 0.0074, 0.2553, 0.7578], ["F", "8d", 0.2566, 0.4688, 0.0058]]}}, "notes_on_the_results": {"notes": ["Through its 6 F, Li1 shares edges with 2 Li and 4 Cu, and corners with 6 Li (Li–F–Li 120 to 127°). Through its 4 F, Li2 shares corners with 6 Li (Li–F–Li 120 to 127°) and 6 Cu. Through its 6 F, Cu shares edges with 4 Li and 2 Cu, and corners with 6 Li.", "Another structure of this formula, one from the Materials Project in space group Pc, lies 14 meV per atom above the crystal.", "Occupations of the d shells' natural orbitals, out of 1 for each spin, with U = 3 eV on Cu: Cu, majority 1.00 × 3, 0.99 × 2 and minority 1.00 × 3, 0.99, 0.21.", "The electrons with a U may settle in several states, and this is the lowest that a search found in this cell."]}, "run_times": {"relaxation_and_ground_state": ["The learned potential PET-MAD, first guess at the structure, which DFT may not use (28 atoms): 13 s on 4 vCPUs (AMD EPYC).", "r²SCAN+U single point, 6 runs (28 atoms): from 21 s (36 k-points, light settings) to 53 s (36 k-points, spin-polarised, light settings) on 4 vCPUs (Intel Xeon), summing to 4.2 min.", "r²SCAN+U single point, 12 runs (spin-polarised): from 6 s (28 atoms, 36 k-points, light settings) to 1.7 min (28 atoms, 192 k-points) on 16 vCPUs, summing to 5.5 min.", "r²SCAN+U search for the lowest filling of the orbitals, 2 runs (spin-polarised, light settings): 22 s (56 atoms, 4 k-points) and 5.8 min (28 atoms, 8 k-points) on 4 vCPUs (Intel Xeon).", "r²SCAN+U relaxation (28 atoms, 36 k-points, spin-polarised, 6 steps): 29 s on 16 vCPUs (Intel Xeon).", "r²SCAN+U single point with band energies, 2 runs (56 atoms, 96 k-points, spin-polarised): 43 s (bands at 14 k-points) and 2.1 min (bands at 53 k-points) on 16 vCPUs (Intel Xeon).", "Together these used 3.1 vCPU-hours."]}}